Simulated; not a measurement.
{"formula": "Sr2ZnWO6", "space_group": "P2_1/c", "property": "point defect", "of": {"defect": "F on O's site", "site": ["O", "4e", 0.3125, 0.2373, 0.0279]}, "method": {"name": "HSE06 supercell at one k-point, with the atoms held where r²SCAN left them after a search in PBEsol, and corrected for its size", "program": "VASP 6.6.1, with our DFT code for the band gap and the permittivities, and pydefect 0.10.1 for the correction"}, "notes": ["Charges from +1 to −1 were calculated, in a supercell of 80 atoms whose images lie 11.2 Å apart. There, at one mean-value k-point, away from Γ, VASP relaxed twelve defect structures with PBEsol, and then, with r²SCAN, the best at each charge that the defect held. A relaxation stops, often at its first step in the second functional, once it is predicted to gain under 4 meV more in the first or 8 meV in the second, and that gain is counted. One that runs out of steps may have up to 50 meV left. The size correction (after Kumagai and Oba) uses a static permittivity of 25 to 32 by axis. Of three sites it is on the one that is lowest at a charge of +1, by 0.02 and 0.02 eV in PBEsol. Its other charges were started only there, and on another site its levels may differ.", "Only the nearest neighbours are listed, so longer bonds may be left out.", "In such a compound of W, HSE06's gap may be too wide as well as too narrow, and the levels' depths err with it.", "The remaining notes are on the crystal's structure and ground state.", "In a wide-gap oxide of Ti, V, Nb, Ta, Mo or W, the gap in r²SCAN is typically 0 to 15% below the measured edge of absorption, by our tests.", "With spin–orbit coupling a gap in r²SCAN is usually too narrow, so it needn't be nearer the real one than the gap without."], "caution": "Some of these results are doubtful; see the notes after them.", "values": {"host_band_gap_eV": 4.58, "stable_charges": [1, 0], "further_charges_may_be_stable": true, "transition_levels": [{"charges": "+1/0", "above_valence_band_eV": 3.89, "below_conduction_band_eV": 0.69}]}, "structure": {"cell": {"a": 5.627, "b": 5.607, "c": 9.713, "beta": 125.35}, "sites": [["Sr", "4e", 0.2524, 0.017, 0.7495], ["Zn", "2a", 0, 0, 0], ["W", "2d", 0.5, 0, 0.5], ["O", "4e", 0.2077, 0.0063, 0.2609], ["O", "4e", 0.2666, 0.7173, 0.0273], ["O", "4e", 0.3125, 0.2373, 0.0279]], "relaxed_in": "r²SCAN", "starting_structure": "a measured one from the Crystallography Open Database"}, "ground_state": {"method": "r²SCAN", "program": "our DFT code", "energy_above_hull_meV_per_atom": 0, "magnetic_order": "none"}, "notes_on_the_results": {"notes": ["The perfect crystal gains by a distortion that a defect or a carrier set off in another calculation, so it is probably unstable at 0 K, and these numbers are for the undistorted form.", "VASP then ran HSE06 on two of the defect's structures and on the perfect cell, with the atoms held. Those are the states that were stable in r²SCAN or might become so, and the hybrid hasn't tested any other charge. The valence-band top is the perfect cell's highest level, moved by r²SCAN's step from its k-point to the true top, and the gap of 4.6 eV is HSE06's by our DFT code. These values leave out spin–orbit coupling, which narrows the ground state's gap by 0.10 eV.", "As the Fermi level rises through the gap, the defect's charge goes from +1 to 0. (+1/0) lies 3.89 eV above the valence-band top and 0.69 eV below the conduction-band bottom. No negative state was found to be stable in the gap (but no starting structure put a second electron into the first one's distortion).", "Counting from the valence-band top, the study from r²SCAN's energies, in the same gap, has (+1/0) at 3.60 eV. That study's energy at a charge of 0 isn't plain r²SCAN's, whose self-interaction tends to spread a carrier. The trapped electron's energy is taken from its orbital, as calculated in the same structure without that carrier.", "At a charge of +1, it has 1 Zn at 2.18 Å, 1 W at 2.18 Å and 3 Sr at 2.54 to 2.83 Å, where O had 1 W at 1.92 Å, 1 Zn at 2.09 Å and 3 Sr at 2.56 to 2.81 Å. At a charge of 0, with one unpaired electron and 79% of the atoms' spin on one W, it has 1 Zn at 2.15 Å, 1 W at 2.16 Å and 3 Sr at 2.53 to 2.81 Å, where O had 1 W at 1.92 Å, 1 Zn at 2.09 Å and 3 Sr at 2.56 to 2.81 Å.", "With self-interaction taken out, the study in r²SCAN traps an electron 0.98 eV from the conduction-band bottom, at a charge of 0. Methods can differ by half an eV or more on such a carrier, even on one structure.", "At a charge of −1 the extra electrons spread widely from each of the search's usual starting structures that settled in PBEsol, whose conduction band lies too low. So four distorted starting structures were relaxed again at a k-point where that band lies 0.08 eV higher. None gave a settled structure with those electrons localised in the gap. A DX centre isn't ruled out."], "on_the_method": {"known_error": "Twenty donors' levels were 0.13 eV from measured ones on average, but the eight deeper than 0.1 eV were 0.3 off and the worst 1.2."}}, "run_times": {"this_property": ["Our DFT code, r²SCAN single point (20 atoms, 36 k-points): 8 s on 4 vCPUs (AMD EPYC 9R45).", "Our DFT code, HSE06 single point with band energies (20 atoms, 24 k-points, bands at 6 k-points): 1.9 min on 16 vCPUs (AMD EPYC).", "Our DFT code, r²SCAN single point with band energies (20 atoms, 80 k-points, bands at 4 k-points): 14 s on 4 vCPUs (AMD EPYC).", "Our DFT code, r²SCAN DFPT Γ-point phonons, permittivity and Born charges with their ground state (20 atoms, 36 k-points, further k-points of its own for the field's response): 29 s on 16 vCPUs (AMD EPYC).", "pydefect, finite-size charge corrections, 15 runs: 1 to 3 s each on 4 vCPUs, summing to 31 s.", "Its runs, timed or not, include those on the perfect crystal, and the semilocal search for the defect's structures."]}}